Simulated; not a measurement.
{"formula": "FeOF", "space_group": "Pmn2_1", "property": "magnetocrystalline anisotropy and orbital moments", "method": {"name": "r²SCAN with spin–orbit coupling, in the projected form, by second variation, without the spins' canting", "program": "dft", "known_error": "On insulators with first-row d³ or high-spin d⁵ ions in our tests, it missed the measured anisotropy by up to 0.35 meV per magnetic atom. On eight of those in the DFT code, second variation missed by up to 0.13 meV, which was half of that crystal's measured value, and gave the wrong sign for one with a tiny anisotropy. r²SCAN has no unique form for spins that can tilt. On 60 random magnets with small cells, in the DFT code but with older PAW data and coarser k-meshes, the spin–orbit part in its multicollinear form, which we trust less, differed from the projected form's by a median of 21%, and had the other sign for 6."}, "notes": ["The anisotropy is for 0 K, and includes the dipolar energy. We haven't tested the orbital moments against measurements.", "The remaining notes are on the crystal's structure and ground state.", "A non-collinear magnetic order, of which none was calculated, may be lower.", "In our tests on oxides, the gap in r²SCAN with a U missed measured ones by 0.5 eV on average, and was about as often too wide as too narrow.", "r²SCAN+U can choose the wrong magnetic order, or give one to a crystal that really has none."], "values": {"anisotropy_constant_MJ_per_m3": 0.32, "anisotropy_energy_meV_per_magnetic_atom": 0.065, "easy_axis": "a", "hard_axis": "c", "direction_is_clear_of_the_known_error": false, "orbital_moments_μB": {"spins along a": {"Fe": 0.015, "O": -0.002}, "spins along b": {"Fe": 0.016, "O": 0.002}}}, "structure": {"cell": {"a": 3.044, "b": 4.641, "c": 4.695}, "sites": [["Fe", "2a", 0, 0.2078, 0], ["O", "2a", 0, 0.9474, 0.3061], ["F", "2a", 0, 0.5494, 0.7]], "relaxed_in": "r²SCAN+U (U = 2.5 eV on Fe)", "starting_structure": "a calculated one from the Materials Project"}, "ground_state": {"method": "r²SCAN+U", "program": "dft", "energy_above_hull_meV_per_atom": 7, "magnetic_order": "antiferromagnetic"}, "notes_on_the_results": {"notes": ["In the calculated order, spins are parallel out to 3.04 Å, and opposed in all of the Fe–Fe pairs at 3.40 Å and in all at 3.90 Å. The real crystal's pattern can be another.", "Spin–orbit coupling is added to the collinear state by second variation. In r²SCAN the spin moments within atomic spheres are Fe ±3.73, O ±0.12, F ±0.05 μB. This calculation leaves out the U, so its moments and gap differ from the ground state's. Without spin–orbit coupling, and on a rough k-mesh, the gap is about 1.8 eV.", "The easiest direction comes out as a. Spins along b cost 0.065 meV per magnetic atom more, and along c, the hardest, 0.096. The barrier between the first two is K = 0.316 MJ/m³, to within about 0.005 from the k-points and their smearing. In our tests on insulators semilocal functionals have missed by as much as this K, so which direction is easiest is in some doubt.", "In meV per magnetic atom, the energy along b less that along a is made of −0.050 from spin–orbit coupling in second variation and +0.116 from the dipolar fields between the atoms (without a sample's shape). Half the change in each element's spin–orbit energy is Fe −0.046, O −0.004, F +0.003. That splits what two elements cause together equally between them, and would add up to the first part if second order were exact.", "Orbital moments are means over a site's atoms, projected on orthogonalised (Löwdin) atomic orbitals, in second variation, and positive where parallel to the atom's spin.", "The dipolar part is summed over the spin density of the run without spin–orbit coupling. It leaves out each atom's field on itself, taking an atom to be all the points that lie nearest to it. With touching spheres as the atoms, it would be +0.106 meV per magnetic atom, in place of +0.116.", "In its projected form, r²SCAN sees the spin density only along the direction that is being tested, so a tilt of the spins away from that direction has no exchange field. Symmetry lets the spins cant when they lie along some of these directions. The projected form leaves out the energy of that canting, which can exceed the whole anisotropy, and reverse its sign. Second variation in the multicollinear form, which includes canting but can also give an ion a false anisotropy, above all one of spin ½, would make the whole energy along b less that along a +0.084 meV per magnetic atom, in place of +0.065.", "The finest k-mesh has 1,024 points, with a smearing of 0.05 eV. The directions are compared by their free energies at that smearing. The PAW data and the cutoff, of 627 eV, are the defaults of the DFT code."]}, "run_times": {"this_property": ["r²SCAN single point (6 atoms, 128 k-points, spin-polarised): 26 s on 4 vCPUs (Intel Xeon).", "NumPy and SciPy, dipolar sum over the spin density: 5 s on 4 vCPUs (Intel Xeon).", "r²SCAN single point with force-theorem magnetic anisotropy, continued from the converged state, 2 runs (6 atoms, 128 k-points, 1,024-point k-mesh for the non-self-consistent bands, spin-polarised): 2.9 to 3.3 min each on 4 vCPUs (Intel Xeon).", "Together these used 27 vCPU-minutes."]}}